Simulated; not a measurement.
{"formula": "Pt9Sn2Ge", "space_group": "P4/mmm", "property": "electric field gradients and quadrupole couplings", "method": {"name": "r²SCAN", "program": "dft", "known_error": "These runs use's own PAW data, which differ from the ground state's."}, "notes": ["The gradients are for atoms at rest. Vzz is the tensor's principal value of largest size. A coupling is the size of eQVzz/h, for the isotope's tabulated quadrupole moment Q (Stone, IAEA, INDC(NDS)-0833, 2021). A site's number counts its element's sites in the structure's order.", "Spin–orbit coupling is left out, which can move the gradients at and beside Pt and Sn. In our tests it moved some heavy elements' by next to nothing, and Bi's in Bi₂Se₃ by over half."], "caution": "Some of these results are doubtful; see the notes after them.", "values": {"sites": {"Pt1": {"Vzz_1e21_V_per_m2": -22.9, "asymmetry": 0.0, "Vzz_axis": "along c"}, "Pt2": {"Vzz_1e21_V_per_m2": -17.4, "asymmetry": 0.11, "Vzz_axis": "at right angles to c"}, "Pt3": {"Vzz_1e21_V_per_m2": -15.9, "asymmetry": 0.0, "Vzz_axis": "along c"}, "Pt4": {"Vzz_1e21_V_per_m2": -18.5, "asymmetry": 0.06, "Vzz_axis": "at right angles to c"}, "Sn": {"Vzz_1e21_V_per_m2": 0.84, "asymmetry": 0.0}, "Ge": {"Vzz_1e21_V_per_m2": -1.32, "asymmetry": 0.0, "isotope": "73Ge", "quadrupole_coupling_size_MHz": 6.25, "highest_NQR_line_MHz": 1.04}}}, "structure": {"cell": {"a": 4, "c": 11.957}, "sites": [["Pt", "1a", 0, 0, 0], ["Pt", "2e", 0, 0.5, 0.5], ["Pt", "2g", 0, 0, 0.3302], ["Pt", "4i", 0, 0.5, 0.1603], ["Sn", "2h", 0.5, 0.5, 0.3307], ["Ge", "1c", 0.5, 0.5, 0]], "relaxed_in": "r²SCAN", "starting_structure": "a calculated one from the Alexandria database"}, "ground_state": {"method": "r²SCAN", "program": "dft", "energy_above_hull_meV_per_atom": 48, "magnetic_order": "none"}, "notes_on_the_results": {"notes": ["By Löwdin's projections in the DFT code, Pt1's d orbitals hold 9.03 electrons, and dxy + dx²−y² − (dxz + dyz)/2 − dz² is 0.00, with z along the axis of Vzz; Pt2's d orbitals hold 9.08 electrons, and dxy + dx²−y² − (dxz + dyz)/2 − dz² is 0.00, with z along the axis of Vzz; Pt4's d orbitals hold 9.05 electrons, and dxy + dx²−y² − (dxz + dyz)/2 − dz² is 0.00, with z along the axis of Vzz. These counts move charge from anions to cations, so they compare only between sites with like neighbours, and to about 0.03 electron. A positive imbalance makes Vzz more positive, but uneven p orbitals, which aren't counted, often outweigh it.", "The gradient at Pt1, Pt2, Pt3 and Pt4 is what is left of large parts that cancel.", "At Sn and Ge, a coarser mesh of k-points may change the gradient by up to a quarter, or by 0.04 × 10²¹ V/m² where it is small.", "We haven't compared a gradient at Pt1, Pt2, Pt3 and Pt4 with measurement, so the known error doesn't cover it.", "The remaining notes are on the crystal's structure and ground state.", "Spin–orbit coupling takes the ground state's density of states at the Fermi level from 0.32 to 0.39 per eV per atom."]}, "run_times": {"this_property": ["r²SCAN single point with electric field gradients (12 atoms, 968 k-points): 1.8 min on 4 vCPUs (Intel Xeon).", "r²SCAN single point with electric field gradients on a coarser k-mesh as a check (12 atoms, 432 k-points): 18 s on 4 vCPUs (Intel Xeon).", "r²SCAN single point (12 atoms, 432 k-points): 59 s on 4 vCPUs (Intel Xeon).", "Together these used 12 vCPU-minutes."]}}